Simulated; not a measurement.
{"formula": "Ho3CuGeS7", "space_group": "P6_3", "property": "large polarons", "method": {"name": "r²SCAN, by Fröhlich's model and Feynman's solution of it, from the band masses, the Born charges and the vibrations at Γ", "program": "our DFT code", "known_error": "In our tests on six simple semiconductors and halides, the electrons' coupling lay within 20% of the value that follows from measurements in five (listed by Devreese, arXiv:cond-mat/0004497) and was half of it in CuCl (whose measured phonon we took from memory), and holes, edges of d or f bands and compounds of Pb, Bi or Po weren't tested; none of those tests used our PAW files with 4f in the core."}, "notes": ["With 4f held in the core, the band edges are those of the other electrons, and the real crystal may have a 4f level between them.", "Masses are in electron masses, at the polar phonons' energy from each band edge, and α is the Fröhlich coupling. The model leaves out short-range forces, which can trap a carrier whatever its α.", "Here k is in the reciprocal vectors of the cell that is given.", "The remaining notes are on the crystal's structure and ground state.", "Ho is calculated as trivalent, with its 4f electrons held in the core, so their moment and levels are left out. Its PAW file is pslibrary's, regenerated with an added f projector that was set by agreement with VASP.", "r²SCAN puts Cu's and Ag's filled d levels too high, so such a compound's gap is typically 0.6 to 1.1 eV too narrow, and can close."], "values": {"electron_frohlich_coupling": 1.28, "electron_polaron_binding_meV": 41, "electron_polaron_mass_m_e": 0.83, "hole_frohlich_coupling": 1.59, "hole_polaron_binding_meV": 51, "hole_polaron_mass_m_e": 1.3, "mean_longitudinal_polar_phonon_meV": 31}, "structure": {"cell": {"a": 9.761, "c": 5.861}, "sites": [["Ho", "6c", 0.1385, 0.3588, 0], ["Cu", "2a", 0, 0, 0.4235], ["Ge", "2b", "1/3", "2/3", 0.5808], ["S", "2b", "1/3", "2/3", 0.2062], ["S", "6c", 0.0971, 0.5751, 0.7412], ["S", "6c", 0.1042, 0.2598, 0.4477]], "relaxed_in": "r²SCAN", "starting_structure": "a calculated one from the Materials Project"}, "ground_state": {"method": "r²SCAN", "program": "our DFT code", "energy_above_hull_meV_per_atom": 0, "magnetic_order_without_4f_moments": "none"}, "notes_on_the_results": {"notes": ["ε∞ is 7.12 and ε₀ is 15.0, and 1/ε∞ − 1/ε₀, as a mean over directions, is 0.0737. The longitudinal polar modes that screen most lie between 17 and 49 meV.", "Electrons, at a point near k = (0, 0, 0.34): the conductivity mass is 0.65, and α uses ⟨√m⟩² = 0.68. Summed over the polar modes, α is 1.28, and with a mean phonon of 31 meV the length √(ħ/2mω) is 13.4 Å. The polaron is bound by 41.0 meV, and its mass is 0.83.", "Holes, at a point near k = (0, 0, 0.33): the conductivity mass is 0.95, and α uses ⟨√m⟩² = 1.0. Summed over the polar modes, α is 1.59, and with a mean phonon of 31 meV the length √(ħ/2mω) is 10.9 Å. The polaron is bound by 50.9 meV, and its mass is 1.3. By direction and band, the masses run from about 0.71 to 2.3 or more, so one mass stands for them only roughly."]}, "run_times": {"this_property": ["Our DFT code, r²SCAN DFPT Γ-point phonons, permittivity and Born charges with their ground state (24 atoms, 45 k-points, 288-point k-mesh for the field's response in a reduced basis): 23 min on 16 vCPUs (AMD EPYC).", "Our DFT code, r²SCAN single point with band energies, 2 runs (24 atoms, 36 k-points, bands at 64 k-points): 19 to 35 s each on 16 vCPUs.", "Our DFT code, r²SCAN single point with band energies, 2 runs (24 atoms, 36 k-points, bands at 1 k-point): 19 s each on 4 vCPUs (AMD EPYC).", "Together these used 6.4 vCPU-hours."]}}